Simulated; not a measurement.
{"formula": "LiNbO3", "space_group": "R3c", "property": "relaxed structure and ground state", "method": {"name": "LAK", "program": "VASP 6.6.1", "in_general": "The crystal is relaxed with density functional theory in VASP, a plane-wave PAW code, using LAK, a meta-GGA functional, with spin. DFT starts from a learned potential's guess (PET-MAD or PET-OMat) where that lies near the starting structure, and from the starting structure too where the guess goes far. A few collinear magnetic orders are tried wherever a moment survives, and the relaxation keeps the starting symmetry unless such an order lowers it. All this is at 0 K, for perfectly ordered crystals, without zero-point energy, spin–orbit coupling, a Hubbard U or long-range dispersion forces. VASP gives the energies, forces and stresses, and our own optimiser moves the atoms and the cell, with the stress corrected for the finite cutoff."}, "structure": {"cell": {"a": 5.163, "c": 14.066}, "sites": [["Li", "6a", 0, 0, 0], ["Nb", "6a", 0, 0, 0.2207], ["O", "18b", 0.0417, 0.3421, 0.2808]], "relaxed_in": "LAK", "starting_structure": "a measured one from the Crystallography Open Database", "before_relaxation": {"space_group": "R3c", "cell": {"a": 5.151, "c": 13.865}, "sites": [["Li", "6a", 0, 0, 0], ["Nb", "6a", 0, 0, 0.2171], ["O", "18b", 0.0478, 0.3428, 0.2812]]}}, "values": {"volume_Å3_per_atom": 10.82, "density_g_per_cm3": 4.54, "formation_energy_eV_per_atom": -2.852, "band_gap_eV": 4.2, "least_direct_gap_eV": 4.3, "magnetic_order": "none"}, "measured": ["Measured at 300 K: a = 5.151 Å and c = 13.865 Å (Boysen and Altorfer, Acta Crystallographica B, 1994; COD 2101175). The relaxed volume is 1.9% larger. In the measured cell, the relaxed fractional coordinates put every atom within 0.05 Å of its measured place."], "notes_on_the_results": {"notes": ["Relaxed LiNbO₃: space group R3c, 10 atoms in the primitive cell, 10.82 Å³ per atom, 4.54 g/cm³", "Neighbours: Li has 6 O (3 at 2.05 and 3 at 2.26 Å) [LiO₆ octahedron, uneven bonds, angles 75 to 108°]. Nb has 6 O (3 at 1.87 and 3 at 2.19 Å) [NbO₆ octahedron, uneven bonds, angles 78 to 101°]. O has 2 Nb at 1.87 and 2.19 Å and 2 Li at 2.05 and 2.26 Å. The shortest Li–Nb distance is 3.08 Å, Li–Li 3.79 Å and Nb–Nb 3.79 Å.", "Formation energy: −2.852 eV per atom, from bcc Li (space group Im-3m), bcc Nb (space group Im-3m) and O₂ molecules.", "Magnetism: no moments survive from a start with parallel spins.", "Band gap (LAK): 4.20 eV, indirect, from a point near k = (0, 0, 0.39) to a point near k = (0.35, 0.35, 0). The least direct gap is 4.30 eV, at a point near k = (0.35, 0.35, 0). Here k is in the reciprocal axes of the conventional cell."]}, "run_times": {"this_calculation": ["VASP, LAK single point, 2 runs (10 atoms): 1.8 min (4×4×4 k-mesh, spin-polarised, light settings) and 2.5 min (6×6×6 k-mesh) on 4 vCPUs (AMD EPYC).", "The learned potential PET-OMat, finite-difference Hessian to precondition DFT's relaxation (10 atoms): 12 s on 4 vCPUs (Intel Xeon).", "VASP, LAK relaxation (10 atoms, 4×4×4 k-mesh, 4 steps): 5.3 min on 4 vCPUs (AMD EPYC).", "VASP, LAK single point with band energies (10 atoms, 108 k-points, bands at 109 k-points): 5.2 min on 4 vCPUs (AMD EPYC).", "Together these used 60 vCPU-minutes."]}}